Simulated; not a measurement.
{"formula": "LaC2", "space_group": "I4/mmm", "property": "a structure, formation energy and energy above competing phases from up to four learned potentials", "method": {"name": "a look by learned potentials, starting from the crystal as relaxed in r²SCAN", "program": "UPET 0.3.1; MACE 0.3.16; ASE 3.30", "run_in": "the learned potential PET-MAD", "as_run": ["Learned potentials relaxed the crystal again, with its symmetry kept, so the structure and all values here come from their relaxations and not from DFT's. They give no moments and no gap. This is PET-MAD's structure."], "in_general": "Up to four learned potentials, and not DFT, relax the crystal, its elements and its likeliest competing phases: PET-MAD 1.6 and PET-OMATPES, which learned r²SCAN, and PET-OMat and MACE-MPA-0, which learned PBE. The first that suits it gives the values. None has dispersion or tells magnetic orders apart. For nine in ten dense, nonmagnetic crystals, volume was within 1% of r²SCAN's, and energy above competing phases within 25 meV per atom. ASE relaxes each structure, and our own scripts compare their energies. A gas is taken as a solid, with a fixed correction to r²SCAN's gas in the potentials that learned that functional."}, "notes": ["potential | learned from | space group | volume (Å³ per atom) | formation energy (eV per atom) | height above the lowest mixture (meV per atom) | height above the formula's lowest other listed structure (meV per atom)", "Fixed settings of the potentials' relaxations of a crystal and its competing phases, unless a run says otherwise: BFGS moves the atoms and the cell together, in steps of up to 0.15 Å, until the forces are under 0.003 eV/Å or ten energies in a row lie within 0.04 meV per atom. It stops after 300 steps, or fewer in a cell of over 20 atoms, and has then settled only if its energy moved by under 2 meV per atom in the last fifth of those steps."], "values": {"volume_in_a_learned_potential_at_its_own_relaxed_structure_in_Å³_per_atom": 17.22, "formation_energy_in_a_learned_potential_at_its_own_relaxed_structures_in_eV_per_atom": -0.324, "energy_above_competing_phases_in_a_learned_potential_at_its_own_relaxed_structures_in_meV_per_atom": -31}, "structure": {"cell": {"a": 3.954, "c": 6.577}, "sites": [["La", "2a", 0, 0, 0], ["C", "4e", 0, 0, 0.4021]], "relaxed_in": "r²SCAN", "starting_structure": "a measured one from the Crystallography Open Database"}, "notes_on_the_results": {"notes": ["Learned potentials relaxed the crystal again, with its symmetry kept, so the structure and all values here come from their relaxations and not from DFT's. They give no moments and no gap. This is PET-MAD's structure.", "Relaxed LaC₂: space group I4/mmm, 3 atoms in the primitive cell, 17.22 Å³ per atom, 5.24 g/cm³", "{\"group\": \"I4/mmm\", \"cell\": {\"a\": 3.962, \"c\": 6.58}, \"sites\": [[\"La\", \"2a\", 0, 0, 0], [\"C\", \"4e\", 0, 0, 0.4025]]}", "Neighbours: La has 10 C (2 at 2.65 and 8 at 2.87 Å) and 4 La at 3.96 Å. C has 1 C at 1.28 Å and 5 La (1 at 2.65 and 4 at 2.87 Å).", "PET-MAD | r²SCAN | I4/mmm | 17.22 | −0.324 | −31 | 2", "PET-OMATPES | r²SCAN | I4/mmm | 17.06 | −0.340 | −24 | 1", "PET-OMat | PBE | I4/mmm | 17.10 | −0.173 | 17 | 8", "MACE-MPA-0 | PBE | I4/mmm | 17.16 | −0.169 | 25 | −6", "Each potential's energies are on its own scale. It relaxed the elements too, and the listed phases that were likeliest to compete: 6 compounds of other formulas and one other structure of this formula. In PET-MAD the energy above these competing phases is −31 meV per atom, which is the height above the mixture. The crystal lies within 5 meV per atom of the lowest other listed structure in that potential, which counts as a tie.", "In PET-MAD, the lowest mixture is 83% La₂C₃ (from the Materials Project, space group I-43d) and 17% elemental C (space group P6_3/mmc), by atoms. In PET-OMATPES, it is 81% La₄C₇ (structure by analogy, space group P2_1/c) and 19% LaC₄ (from our own calculations, space group C2/m), by atoms. In PET-OMat and MACE-MPA-0, it is 67% La₂C₃ (from the Materials Project, space group I-43d) and 33% LaC₄ (from our own calculations, space group C2/m), by atoms. In each potential, the formula's lowest other listed structure is LaC₂ (from Alexandria, space group C2/c).", "Relaxing the crystal took 10 steps in PET-MAD, 10 steps in PET-OMATPES (from PET-MAD's result), 8 steps in PET-OMat and 7 steps in MACE-MPA-0."]}, "run_times": {"this_calculation": ["The learned potentials MACE-MPA-0, PET-MAD, PET-OMat and PET-OMATPES, relaxation in each, 12 runs: from 15 s (3 atoms) to 54 s (44 atoms) on 4 vCPUs, summing to 6.7 min."]}}